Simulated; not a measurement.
{"formula": "Ba4HfNb9O18", "space_group": "P4/mmm", "property": "optical response and colour of a metal", "method": {"name": "r²SCAN", "program": "dft", "known_error": "In our tests on 21 metals, its reflectance near 633 nm missed the measured one by 4 percentage points in the median, but by 19 to 28 in copper, TiN and AuAl₂, and in an earlier test by 38 in VN."}, "notes": ["The spectrum is that of independent particles, without local fields or spin–orbit coupling. The free electrons' damping isn't calculated, but taken as 0.1 eV. The transitions between bands are smeared by 0.1 eV, and their lifetimes, which would smooth peaks and dips, are left out.", "A reflectance is a flat surface's at normal incidence, and the colour is that of its mirror reflection in daylight. They and ε are means over polarisations. The film is free-standing and has that mean ε, and the sunlight is AM1.5G. The sphere is far smaller than the wavelength, and a value for a range is a mean over photon energy. The dip is the lowest clear local minimum from 390 to 750 nm, and its place is only rough.", "Correlation, which makes the electrons of a narrow d band heavier, is left out, so the real plasma energies are probably lower.", "The lowest plasmon is taken as the first energy at which ε₁ rises through zero with an ε₂ under 2, or under 5 if that zero is sharp. The strongest peak of energy loss can lie far higher. Over 8 eV ε₁ often grazes zero, so the plasmon can be many eV wide, and another zero could have counted. Its energy hasn't been tested against measurement."], "values": {"unscreened_plasma_energy_of_free_electrons_eV": 2.61, "least_unscreened_plasma_energy_over_polarisations_eV": 0.48, "polarisation_of_plasmon_and_onset": "across c", "lowest_plasmon_eV": 13.33, "interband_onset_eV": null, "reflectance_percent": {"450 nm": 23, "550 nm": 37, "633 nm": 35, "650 nm": 34}, "permittivity_at_633_nm": {"ε1": 6.1, "ε2": 8.5}, "dip_in_reflectance": {"wavelength_nm": 480, "reflectance_percent": 22}, "interband_ε2": {"0.5 eV": 3.8, "0.75 eV": 4.3, "1 eV": 10, "1.25 eV": 7.6, "1.5 eV": 9.1, "2 eV": 8.6, "3 eV": 8.2, "5 eV": 5.5}, "colour_CIELAB": {"L*": 66, "a*": -3, "b*": 16, "C*": 16}, "sunlight_absorbed_by_an_opaque_piece_percent": 65, "daylight_through_a_10_nm_film_percent": 47, "width_of_hyperbolic_range_eV": 0.36, "absorption_of_a_small_sphere_in_water_um2_per_um3": {"400 to 700 nm": 17, "700 to 1350 nm": 7.3}, "mean_interband_ε2_from_800_to_2500_nm": 7.1}, "structure": {"cell": {"a": 4.183, "c": 24.659}, "sites": [["Ba", "2g", 0, 0, 0.0839], ["Ba", "2g", 0, 0, 0.4167], ["Hf", "1c", 0.5, 0.5, 0], ["Nb", "1d", 0.5, 0.5, 0.5], ["Nb", "2h", 0.5, 0.5, 0.1696], ["Nb", "2h", 0.5, 0.5, 0.3328], ["Nb", "4i", 0, 0.5, 0.2516], ["O", "2e", 0, 0.5, 0.5], ["O", "2f", 0, 0.5, 0], ["O", "2g", 0, 0, 0.252], ["O", "2h", 0.5, 0.5, 0.0843], ["O", "2h", 0.5, 0.5, 0.4202], ["O", "4i", 0, 0.5, 0.1662], ["O", "4i", 0, 0.5, 0.3375]], "relaxed_in": "r²SCAN", "starting_structure": "a guess, made by putting other elements into another crystal's structure, and relaxing or resizing it with learned potentials"}, "ground_state": {"method": "r²SCAN", "program": "dft", "energy_above_hull_meV_per_atom": 1, "magnetic_order": "none"}, "notes_on_the_results": {"notes": ["The free electrons' plasma energy is 2.61 eV (3.2 across c and 0.5 along c). The plasmon is given for light polarised across c, where the crystal conducts best. That polarisation's ε₁ first rises through zero at 0.88 eV, but with an ε₂ of 4.8 that is too damped to count as a plasmon. With such a loss a zero counts only if its width is under a fifth of its energy, and this one's width is 0.27 eV, which depends on the assumed damping. The lowest zero that is sharp, or has little loss, is the plasmon at 13.33 eV.", "Up to 8 eV, the mean ε₂ of the transitions between bands has 5 peaks, of which the lowest in energy and the most prominent are 10 at 1.1 eV, 9.6 at 2.1 eV, 8.5 at 3.1 eV and 5.7 at 5.2 eV. For light polarised across c, the ε₂ of the transitions between bands is already over 1 at 0.3 eV, the lowest energy that is looked at, so no onset is given. A clear window, in which it stays under 1 just above the plasmon, is looked for only where the plasmon lies under 5 eV.", "At 633 nm, depending on the polarisation, it reflects 36% across c and 34% along c, a contrast of 2 points.", "Between 0.5 and 5 eV, a small sphere of it in water absorbs with its most prominent peak at 3.34 eV, where its cross-section for each volume is 39 μm² per μm³ and ε is 0.07 + 4.7i for the polarisation that absorbs most. The sphere's plasmon needs ε₁ near −3.5 and a small ε₂.", "From 0.37 eV to 0.73 eV the crystal is hyperbolic: ε₁ is negative for one polarisation and positive for another, and in both larger in size than ε₂. The loss matters least at 0.39 eV, where ε is −48 + 19i across c and 6.7 + 2.6i along c. Its lower end is set by the positive ε₁, and just beyond it ε is 3.3 + 3.8i along c. Its upper end is set by the negative ε₁, and just beyond it ε is −5.6 + 6.0i across c."]}, "run_times": {"this_property": ["r²SCAN single point with independent-particle optics (32 atoms, 144 k-points, 36-point k-mesh for the optics, 354 bands, k·p interpolation between the k-points): 1.8 min on 16 vCPUs (AMD EPYC)."]}}